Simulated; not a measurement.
{"formula": "Zr6CoSe2", "space_group": "P-62m", "property": "electric field gradients and quadrupole couplings", "method": {"name": "r²SCAN", "program": "dft", "known_error": "In our tests on 74 crystals, 83 quadrupole couplings of various elements lay typically 10% from the measured ones, and within 25% four times in five, though small ones can be far off."}, "notes": ["The gradients are for atoms at rest. Vzz is the tensor's principal value of largest size. A coupling is the size of eQVzz/h, for the isotope's tabulated quadrupole moment Q (Stone, IAEA, INDC(NDS)-0833, 2021). A site's number counts its element's sites in the structure's order."], "caution": "Some of these results are doubtful; see the notes after them.", "values": {"sites": {"Zr1": {"Vzz_1e21_V_per_m2": -9.76, "asymmetry": 0.49, "isotope": "91Zr", "quadrupole_coupling_size_MHz": 41.5, "highest_NQR_line_MHz": 11.9}, "Zr2": {"Vzz_1e21_V_per_m2": -8.84, "asymmetry": 0.13, "isotope": "91Zr", "quadrupole_coupling_size_MHz": 37.6, "highest_NQR_line_MHz": 11.2}, "Co": {"Vzz_1e21_V_per_m2": 5.81, "asymmetry": 0.0, "Vzz_axis": "along c", "isotope": "59Co", "quadrupole_coupling_size_MHz": 59.0, "highest_NQR_line_MHz": 12.6}, "Se": {"Vzz_1e21_V_per_m2": -5.86, "asymmetry": 0.0}}}, "structure": {"cell": {"a": 7.499, "c": 3.573}, "sites": [["Zr", "3f", 0.4156, 0, 0], ["Zr", "3g", 0.7556, 0, 0.5], ["Co", "1a", 0, 0, 0], ["Se", "2d", "1/3", "2/3", 0.5]], "relaxed_in": "r²SCAN", "starting_structure": "a calculated one from the Alexandria database"}, "ground_state": {"method": "r²SCAN", "program": "dft", "energy_above_hull_meV_per_atom": 12, "magnetic_order": "none"}, "notes_on_the_results": {"notes": ["By Löwdin's projections, Co's d orbitals hold 7.86 electrons, and dxy + dx²−y² − (dxz + dyz)/2 − dz² is +0.11, with z along the axis of Vzz. These counts move charge from anions to cations, so they compare only between sites with like neighbours, and to about 0.03 electron. A positive imbalance makes Vzz more positive, but uneven p orbitals, which aren't counted, often outweigh it.", "At Zr1, Zr2 and Se, a coarser mesh of k-points may change the gradient by up to a quarter, or by 0.04 × 10²¹ V/m² where it is small.", "The remaining notes are on the crystal's structure and ground state.", "The crystal lies 12 meV per atom above another structure of this formula, one built by analogy with a form of Zr₆FeSe₂, in space group Pnnm."]}, "run_times": {"this_property": ["r²SCAN single point with electric field gradients (9 atoms, 2,783 k-points): 22 s on 16 vCPUs (AMD EPYC).", "r²SCAN single point with electric field gradients (9 atoms, 1,458 k-points): 59 s on 4 vCPUs (AMD EPYC).", "r²SCAN single point (9 atoms, 686 k-points): 40 s on 4 vCPUs (AMD EPYC).", "Together these used 12 vCPU-minutes."]}}